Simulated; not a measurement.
{"formula": "Mg8RhIn5", "space_group": "I-4", "property": "relaxed structure and formation energy", "method": {"name": "r²SCAN", "program": "dft", "known_error": "On alloys and other crystals with few anions or none in our tests, it missed measured formation enthalpies by 0.05 eV per atom and volumes by 1.5% on average. Its competing phases and elements may have used any of our builds. Put on one zero, their energies agreed within 0.13 meV per atom in nine of ten, but about one magnetic run in fifty ended in another state."}, "notes": ["A learned potential took the relaxation's first steps, and DFT finished it. No distortion of lower symmetry was looked for, except any that an order of spins or orbitals brings, so the crystal may be unstable against one.", "The hull is built from a list of measured and predicted phases of these elements, in the same method. Most of those were relaxed by a learned potential and then loosely by DFT, which in a few left the potential's cell as it was.", "In our tests the cohesive energies of 22 transition metals missed by 0.4 eV per atom on average, and a compound carries its elements' errors in proportion.", "The states at the Fermi level are averaged over about 0.1 eV.", "A label such as Mg1 counts that element's sites, in the structure's order.", "The formation energy is relative to hcp Mg, fcc Rh and tetragonal In.", "Our list of phases has no other structure of this formula, so none was compared."], "structure": {"cell": {"a": 8.468, "c": 8.893}, "sites": [["Mg", "8g", 0.0687, 0.1666, 0.2349], ["Mg", "8g", 0.0772, 0.2897, 0.9052], ["Rh", "2a", 0, 0, 0], ["In", "2c", 0, 0.5, 0.25], ["In", "8g", 0.098, 0.2362, 0.563]], "relaxed_in": "r²SCAN", "before_relaxation": {"source": "a calculated one from the Alexandria database", "space_group": "I-4", "cell": {"a": 8.57, "c": 8.915}, "sites": [["Mg", "8g", 0.0666, 0.1675, 0.2347], ["Mg", "8g", 0.0771, 0.2888, 0.9056], ["Rh", "2a", 0, 0, 0], ["In", "2c", 0, 0.5, 0.25], ["In", "8g", 0.0971, 0.236, 0.5635]]}}, "values": {"formation_energy_eV_per_atom": -0.128, "energy_above_hull_meV_per_atom": 93, "cohesive_energy_eV_per_atom": 2.35, "band_gap_eV": 0.0, "states_at_fermi_level_per_eV_per_atom": 0.34, "unenhanced_sommerfeld_coefficient_mJ_per_K2_per_mol_of_atoms": 0.8, "density_g_per_cm3": 4.54, "volume_Å3_per_atom": 22.78, "magnetic_order": "none", "dimensions_of_bonding": 3, "is_polar": false, "nearest_neighbours_Å": {"Mg–Rh": 2.59, "Mg–In": 2.89}, "neighbours": {"Mg1": "1 Rh at 2.59 Å, 5 In at 2.89 to 3.31 Å and 5 Mg at 3.05 to 3.38 Å", "Mg2": "1 Rh at 2.68 Å, 4 Mg at 3.05 to 3.38 Å and 5 In (4 at 3.05 to 3.10 and 1 at 3.61 Å)", "Rh": "8 Mg (4 at 2.59 and 4 at 2.68 Å) [triangular dodecahedron]", "In1": "8 Mg (4 at 2.89 and 4 at 3.61 Å) and 4 In at 3.66 Å", "In2": "8 Mg at 2.99 to 3.31 Å and 3 In (2 at 3.26 and 1 at 3.66 Å)"}, "lowest_mixture_of_other_formulas": [{"formula": "MgIn", "space_group": "P4/mmm", "share_of_atoms": 0.429, "formation_energy_eV_per_atom": -0.136, "structure_is_from": "the Materials Project"}, {"formula": "Mg3RhIn", "space_group": "Cmcm", "share_of_atoms": 0.357, "formation_energy_eV_per_atom": -0.377, "structure_is_by_analogy": true}, {"formula": "Mg2In", "space_group": "P-62m", "share_of_atoms": 0.214, "formation_energy_eV_per_atom": -0.13, "structure_is_from": "the Materials Project"}], "energy_above_that_mixture_meV_per_atom": 93}, "notes_on_the_results": {"notes": ["No moments survive from a start with parallel spins."]}, "run_times": {"relaxation_and_ground_state": ["The learned potential PET-MAD, first guess at the structure, which DFT may not use (14 atoms): 14 s on 4 vCPUs (Intel Xeon).", "r²SCAN single point, 2 runs (14 atoms): 15 s (108 k-points, light settings) and 19 s (3×3×3 k-mesh, spin-polarised) on 4 vCPUs (Intel Xeon).", "r²SCAN single point, 2 runs (14 atoms): 9 s (108 k-points, spin-polarised, light settings) and 15 s (256 k-points) on 16 vCPUs.", "r²SCAN relaxation, 2 runs (14 atoms, 4 steps): 11 s (5×5×5 k-mesh) and 18 s (256 k-points) on 16 vCPUs (AMD EPYC).", "r²SCAN single point with band energies (14 atoms, 192 k-points, bands at 128 k-points): 22 s on 16 vCPUs (AMD EPYC).", "Together these used 23 vCPU-minutes."]}}